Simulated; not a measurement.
{"film": "amorphous In–Ga–Zn oxide (In:Ga:Zn = 3:1:2)", "defect": "an oxygen vacancy", "series": "Oxygen vacancies in amorphous In–Ga–Zn oxide (In:Ga:Zn = 3:1:2), from site to site", "method": "Plane-wave PAW DFT in our DFT code, at the one k-point (¼, ¼, ¼) and at the film's own fixed lattice. r²SCAN found the structures, with the middle of a smooth cutoff at 330 eV in the searches and then at 540 eV. HSE06, DD-PBE0 and HISS are single points at those structures, at 510 eV. DD-PBE0 has 1/ε∞ = 0.26 of exact exchange, by the film's calculated ε∞, and HISS is a double range-separated hybrid. An even number of electrons was relaxed without spin, and then tested for a lower magnetic state in r²SCAN, but in the hybrids only at saddles with a narrow gap. \"HSE06, relaxed\" is no single point, but has each structure converged again in HSE06. At each charge DFT relaxed starting structures about the site, and for a full shell that stayed there a learned potential proposed more. The lowest form at the site was taken, which needn't be the lowest in the cell. Where hops were searched, it then settled, step by step, into any lower minimum that it reaches with its electrons kept, either over less than 0.2 eV or, if that minimum is no hop away, by a way no higher than its lowest hop. Values are for the settled form unless they say otherwise. A vacancy lies at that O site of the perfect film which is left over when all O are matched to those by the least movement, so it can move while trapped electrons stay on some of the same metals. An ionised one often settles at another site, and its main level then includes that move. Annealing, which wasn't done, would let an ionised one find lower sites and the glass close up further about it, and so raise its levels. A formation energy has the Fermi level at the conduction edge, counts O from ½O₂ and H from ½H₂ at rest, and has Kumagai and Oba's correction for a charge's images. A level (q/q′) is the Fermi level at which those charges tie. Levels are counted from the same method's conduction edge in the perfect cell, with its atoms at rest, so a negative one is in the gap and a positive one in the band. That edge is at Γ, from a 2×2×2 mesh. Electrons that spread over more than a quarter of the atoms are the band's, and give no value. Atoms' shares and charges, lengths and harmonic wavenumbers are r²SCAN's. A free energy adds the ideal gas and three modes for each atom that comes or goes, and no other change in the film's vibrations or edges. To see whether the glass itself had relaxed, each full shell's form was undone, with any missing O put back in the best of up to 25 holes. A form one hop away wasn't, and may include such a gain. It's the end of one of the lowest few hops, and others may end lower. In, Ga and Zn count as bonded to O within 2.65, 2.35 and 2.5 Å, and to H within 2.45, 2.2 and 2.25. A bond to O is broken or made if it passes that by 0.15 Å on both sides. Coordinates are in Å from the O, the vacant site, the H or the middle of two H.", "film's_making": "The film is modelled by 7 cubic, periodic and stoichiometric cells of 168 atoms, with no surface and no hydrogen of their own. A learned potential cooled each from a melt, at 10 K/ps from 1,900 to 700 K, at no pressure. 1 more of this film's cells was dropped for beginning to crystallise. r²SCAN relaxed the cells to zero pressure, though a cube keeps a shear stress of about 1 GPa, and aged them: it put a vacancy (neutral, and +2) or a proton at each O, or a hydride beside each metal atom, relaxed, undid that and relaxed again, and kept any form that was over 0.04 eV lower with no O–O or metal–metal bond. A wider search can still find lower ones. A sputtered or ALD film isn't made so, and its structure may differ.", "known_errors": "At 34 sites r²SCAN's search was repeated with twice the effort and another seed. Of their 60 forms, 49 kept their energy within 0.05 eV. Seven came out lower, by up to 0.4 eV (about 30% of r²SCAN's gap), and four higher, by up to 0.75. Forms in five compositions were relaxed again in cells eight times as large, in r²SCAN at the lower cutoff and with no new search. Some bare vacancies then gave their electrons to the band, and fell by 0.4 to 1.5 eV (30% of r²SCAN's gap or more), so the small cell can hold forms that a film wouldn't. They were all three neutral ones whose filled level lay within 0.3 eV of the conduction edge, three of 13 from there to 0.7, and seven of nine at +1 within 0.6, but none of 13 deeper forms. With electrons kept at the defect, 39 levels moved by 0.05 eV (root mean square; 4% of that gap), and 81 formation energies by 0.06, but 20 others, in which more than five atoms move over 0.5 Å, by 0.18 (15%). At the same structures, 16 r²SCAN levels differed in VASP by 0.04 eV, and 40 formation energies by 0.07 (root mean squares; 3 and 5% of the gap). From each method's conduction edge, 29 levels lay on average 0.57 eV higher in r²SCAN than in the RPA with G₀W₀'s edge, and 0.40 higher in HSE06 (19 and 14% of G₀W₀'s gap). DD-PBE0's and HISS's differed from the RPA's by 2 and 5% of it (root mean squares), though their gaps are 17% wider. Where the ionised vacancy barely stays at its site, how far it settles depends on the search. ", "lab_check": "We found no measured thermodynamic level or formation energy of this defect in an amorphous film, so those and their trends with composition are unchecked. In crystalline ZnO, each method makes the vacancy deep, with no stable +1 charge, as is observed. Its filled level's depth there was 32% (1.0 eV) less than its absorption peak's energy in HSE06, which misses our bar of 0.8 eV, and 9 to 11% less in DD-PBE0 and HISS. With no bar set, 53 neutral vacancies' filled levels in amorphous InGaZnO₄ were compared with the mean optical depths of states in two sorts of transistor, which were put down to vacancies only by comparison with DFT. On average HSE06's were 17 and 31% too shallow, DD-PBE0's 36 and 13% too deep, and HISS's within 15%. HSE06's gap of amorphous InGaZnO₄ is 21% under measured ones, and DD-PBE0's and HISS's are 8 to 9% over.", "cell": {"atoms": "In36 Ga12 Zn24 O96", "side_Å": 12.87, "film's_density_g/cm³": 6.19}, "site": "cell 2, site 143 (In3Zn), an O that was chosen at random, apart from its cell's others", "that_O_in_the_perfect_film": {"its_metals_(and_how_many_O_each_has)": "Zn at 1.94 Å (4 O), In at 2.12 Å (5 O), In at 2.24 Å (6 O), In at 2.27 Å (6 O)", "Bader_charge_e": -1.29, "electron's_potential_energy_over_the_mean_at_O_eV": 0.15, "atoms_within_3.5_Å_xyz": "O 0.00 0.00 0.00; Zn 0.66 -0.60 -1.72; In -0.68 1.96 -0.40; In -1.06 -1.94 0.34; In 0.71 0.29 2.13; O -1.20 -0.74 2.21; O 0.12 2.29 1.58; O -0.90 -1.86 -1.90; O 2.59 0.99 1.17; O 2.63 -0.90 -1.38; O 0.88 -2.97 0.64; O 0.61 0.79 -3.02; O -3.03 -1.03 0.10; O -2.03 1.43 -2.11; O -2.66 2.18 0.35; In -2.97 0.45 1.72"}, "cell's_gap_eV": {"r²SCAN": 1.08, "HSE06": 2.16, "DD-PBE0": 2.94, "HISS": 3.06, "HSE06, relaxed": 2.2}, "calculated_static_permittivity_in_the_correction": 13.9, "charges": [{"charge": "+2", "starting_structures": "28, of which 5 went to another place or bonding", "film's_change": {"furthest_move": "O by 1.54 Å", "move_over_0.5_Å": "10 O, 1 In and 1 Zn", "bonds_broken": "5 In–O, 2 Ga–O and 1 Zn–O", "bonds_made": "4 In–O and 2 Zn–O"}, "atoms_within_3.5_Å_xyz": "Zn 0.77 -0.67 -1.59; O -0.95 -1.28 -1.25; O -1.06 -0.53 1.96; In -0.59 2.14 -0.72; O 0.29 2.08 1.18; In 0.84 0.33 2.25; In -1.18 -2.27 0.61; O 0.35 1.12 -2.37; O 0.98 -2.37 0.68; O 2.66 0.87 1.19; O 2.64 -0.65 -1.51; O -2.57 2.02 0.11; In -2.97 0.42 1.65; O -3.22 -1.29 0.35", "formation_energy_eV": {"r²SCAN": 2.06, "HSE06": 1.99, "DD-PBE0": 2.67, "HISS": 2.73, "HSE06, relaxed": 2.14}, "of_which_the_images'_correction_in_r²SCAN_eV": 0.33, "a_lower_form_one_hop_away": {"hop": "the vacancy moves", "barrier_in_r²SCAN_eV": 0.45, "formation_energy_eV": {"r²SCAN": 1.86, "HSE06": 1.92, "DD-PBE0": 2.61, "HISS": 2.86, "HSE06, relaxed": 2.05}}}, {"charge": "+1", "starting_structures": "5, of which 4 gave electrons to the conduction band", "trapped_electrons": {"of_the_highest_filled_level": "In with 4 O has 22% (and gains 0.39 e), Zn with 3 O has 12% (and gains 0.13 e)", "closest_of_those_metals": "In–Zn at 3.01 Å, against 3.18 in the perfect film"}, "film's_change": {"furthest_move": "In by 1.11 Å", "move_over_0.5_Å": "2 In and 3 O", "bonds_broken": "3 In–O and 2 Ga–O", "bonds_made": "4 In–O and 1 Zn–O"}, "trapped_electrons'_Kohn–Sham_level_eV": {"r²SCAN": -0.3, "HSE06": -0.77, "DD-PBE0": -1.48, "HISS": -1.29, "HSE06, relaxed": -0.88}, "formation_energy_eV": {"r²SCAN": 2.91, "HSE06": 2.96, "DD-PBE0": 3.34, "HISS": 3.77, "HSE06, relaxed": 3.07}, "of_which_the_images'_correction_in_r²SCAN_eV": 0.1}, {"charge": "0", "starting_structures": "35, of which 9 gave electrons to the conduction band", "trapped_electrons": {"of_the_highest_filled_level": "In with 4 O has 22% (and gains 0.71 e), Zn with 3 O has 17% (and gains 0.31 e)", "closest_of_those_metals": "In–Zn at 2.63 Å, against 3.18 in the perfect film"}, "film's_change": {"furthest_move": "In by 1.10 Å", "move_over_0.5_Å": "2 In and 4 O", "bonds_broken": "3 In–O and 2 Ga–O", "bonds_made": "4 In–O"}, "atoms_within_3.5_Å_xyz": "Zn 0.59 -0.28 -1.32; In -0.53 1.90 -0.37; O -1.10 -0.48 2.02; In 0.84 0.28 2.20; O -0.86 -1.66 -1.66; O 0.92 -2.30 0.71; In -1.23 -2.25 0.71; O 0.24 2.31 1.86; O 2.56 -0.82 -1.37; O 2.62 1.00 1.18; O 0.59 0.69 -3.02; O -3.07 -1.11 0.18; O -2.12 1.39 -2.13; In -2.98 0.55 1.58; O -2.55 2.27 0.30", "trapped_electrons'_Kohn–Sham_level_eV": {"r²SCAN": -0.43, "HSE06": -0.98, "DD-PBE0": -1.7, "HISS": -1.48, "HSE06, relaxed": -1.1}, "formation_energy_eV": {"r²SCAN": 2.8, "HSE06": 2.61, "DD-PBE0": 2.63, "HISS": 3.01, "HSE06, relaxed": 2.65}}], "level_(+2/0)_from_the_conduction_edge_eV": {"r²SCAN": 0.37, "HSE06": 0.31, "DD-PBE0": -0.02, "HISS": 0.14, "HSE06, relaxed": 0.25}, "that_level_with_the_lower_forms_one_hop_away_eV": {"r²SCAN": 0.47, "HSE06": 0.34, "DD-PBE0": 0.01, "HISS": 0.08, "HSE06, relaxed": 0.3}, "stable_charge_at_the_conduction_edge,_before_any_hop": {"r²SCAN": "+2", "HSE06": "+2", "DD-PBE0": "0", "HISS": "+2", "HSE06, relaxed": "+2"}, "those_methods_agree_on_it": false, "levels_with_every_charge_at_the_chosen_site_eV": {"(+2/+1)": {"r²SCAN": 0.85, "HSE06": 0.98, "DD-PBE0": 0.67, "HISS": 1.04, "HSE06, relaxed": 0.93}, "(+1/0)": {"r²SCAN": -0.11, "HSE06": -0.36, "DD-PBE0": -0.71, "HISS": -0.76, "HSE06, relaxed": -0.42}}, "correlation_energy_U_there,_the_second_electron's_level_less_the_first's_eV": {"r²SCAN": -0.96, "HSE06": -1.34, "DD-PBE0": -1.37, "HISS": -1.8, "HSE06, relaxed": -1.35}, "notes": ["At charge +2, the film doesn't go back once the defect is undone, but in r²SCAN stays 0.33 eV over where it began.", "At charge +1, in r²SCAN, the highest filled level lies over the conduction edge or within 0.6 eV of it, so in a larger cell the band may take its electrons.", "At charge 0, the film doesn't go back once the defect is undone, but in r²SCAN stays 0.09 eV over where it began.", "In DD-PBE0, the other charge is the stable one after that hop."], "note_on_the_runs": "A run of rough relaxations has up to four, with the time of all and the steps of the longest.", "run_times": ["rough r²SCAN relaxations of a search, in our DFT code, 41 runs (167 to 168 atoms): 39 to 1,143 s each on 8 vCPUs (AMD EPYC).", "relaxations with a learned potential, and not DFT, 2 runs (167 atoms): 7 to 9 s each on one shared H100.", "r²SCAN relaxation and single point, in our DFT code, 6 runs (167 to 168 atoms): 182 to 611 s each on 8 vCPUs (AMD EPYC).", "single points in HSE06, DD-PBE0, HISS, with the search for lower states, in our DFT code, 4 runs (167 to 168 atoms): 47 to 139 s each on one H200.", "HSE06 relaxation and single point, in our DFT code, 4 runs (167 to 168 atoms): 24 to 62 s each on one H200.", "rough r²SCAN relaxations of a search, in our DFT code, 3 runs (167 atoms): 276 to 326 s each on 4 vCPUs (AMD EPYC).", "the molecule O₂ in each method, in our DFT code (2 atoms): 46 s on one H200.", "r²SCAN force constants by finite differences, in our DFT code (168 atoms): 236 s on 8 vCPUs (AMD EPYC).", "single points in r²SCAN, HSE06, DD-PBE0, HISS, with the search for lower states, in our DFT code (168 atoms): 122 s on one H200.", "single points in HSE06, with the search for lower states, in our DFT code (168 atoms): 47 s on one H200."]}